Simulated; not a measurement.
{"formula": "SrNiScSe3", "space_group": "Cmcm", "property": "electric field gradients and quadrupole couplings", "method": {"name": "r²SCAN", "program": "our DFT code", "known_error": "In our tests on 74 crystals, none a known magnet or with a U, 83 quadrupole couplings lay typically 10% from the measured ones, but small ones can be far off, and in four salts with nearly degenerate d orbitals Fe's Mössbauer splittings were mostly 1.6 to 3 times too large."}, "notes": ["The gradients are for atoms at rest. Vzz is the tensor's principal value of largest size. A coupling is the size of eQVzz/h, for the isotope's tabulated quadrupole moment Q (Stone, IAEA, INDC(NDS)-0833, 2021). A site's number counts its element's sites in the structure's order.", "The gradient at Ni is less sure than the known error says. In our repeats of gradients over 0.3 × 10²¹ V/m² that passed our other checks, our DFT code's and VASP's sizes differed by over a quarter at 17 of 48 sites of Ni and 12 of 44 of Ir, against 4% of all others.", "The remaining notes are on the crystal's structure and ground state.", "Without a U, r²SCAN can turn an insulating sulfide or selenide with moments into a metal, as r²SCAN did GaV₄S₈ in our tests, though most such metals had no gap in HSE06 either.", "r²SCAN can give a metal moments that are too large, or that the real one lacks, and can choose the wrong order."], "caution": "Some of these results are doubtful; see the notes after them.", "values": {"sites": {"Sr": {"Vzz_1e21_V_per_m2": 2.09, "asymmetry": 0.43, "isotope": "87Sr", "quadrupole_coupling_size_MHz": 15.4, "highest_NQR_line_MHz": 2.53}, "Ni": {"Vzz_1e21_V_per_m2": 10.0, "asymmetry": 0.29, "isotope": "61Ni", "quadrupole_coupling_size_MHz": 39.3, "highest_NQR_line_MHz": 19.9}, "Sc": {"Vzz_1e21_V_per_m2": 0.82, "asymmetry": 0.09, "isotope": "45Sc", "quadrupole_coupling_size_MHz": 4.34, "highest_NQR_line_MHz": 0.929}, "Se1": {"Vzz_1e21_V_per_m2": 6.5, "asymmetry": 0.33}, "Se2": {"Vzz_1e21_V_per_m2": 8.06, "asymmetry": 0.33}}}, "structure": {"cell": {"a": 3.968, "b": 13.464, "c": 10.091}, "sites": [["Sr", "4c", 0, 0.2484, 0.25], ["Ni", "4c", 0, 0.5249, 0.25], ["Sc", "4a", 0, 0, 0], ["Se", "4c", 0, 0.9246, 0.25], ["Se", "8f", 0, 0.3672, 0.5612]], "relaxed_in": "r²SCAN", "starting_structure": "a calculated one from the Alexandria database"}, "ground_state": {"method": "r²SCAN", "program": "our DFT code", "energy_above_hull_meV_per_atom": 65, "magnetic_order": "antiferromagnetic"}, "notes_on_the_results": {"notes": ["Among the atoms of Sc, Vzz lies along 2 different directions.", "At Sr, Ni, Se1 and Se2, a coarser mesh of k-points may change the gradient by up to a quarter, or by 0.04 × 10²¹ V/m² where it is small.", "The gradients are those of the magnetic state, whose order, uneven filling of the orbitals or slight distortion can give a site a gradient or an asymmetry that the structure's symmetry forbids. Where it makes a site's atoms differ, the largest is given. Vzz runs from −0.64 to +0.82 at Sc and from +5.01 to +8.06 at Se2. An NQR line leaves out the hyperfine field of that order, which would split it.", "The remaining notes are on the crystal's structure and ground state.", "In its magnetic order, a distortion strains the crystal by up to 1.3% and shifts atoms by up to 0.09 Å, which is averaged out in the structure that is given."]}, "run_times": {"this_property": ["Our DFT code, r²SCAN single point with electric field gradients, 2 runs (24 atoms, spin-polarised): 2.3 min (384 k-points) and 2.9 min (225 k-points) on 16 vCPUs."]}}